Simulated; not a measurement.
{"formula": "MnPd2", "space_group": "Pnma", "property": "magnetic moments under pressure", "method": {"name": "r²SCAN, from cells of slightly less and more volume with the shape and atoms relaxed, at 0 K", "program": "dft", "known_error": "In our tests of r²SCAN on three strongly magnetic metals, the net moment's fall with pressure was within 12% of the measured one in two of them, but three times too small in YFe₂, and in 29 crystals whose d ln m/d ln V was 1 or more, another meta-GGA found no magnetic order in half, and typically differed by a factor of two in the rest."}, "notes": ["r²SCAN can give V, Cr or Mn moments that are too large, or that the real metal lacks, and may then make it far too soft. In one test, on ten metals in which a third or more of the atoms were of those elements and had at least 1 μB, three bulk moduli were 24 to 43% below the measured ones, and the rest within 18%.", "The remaining notes are on the crystal's structure and ground state.", "r²SCAN can give a metal moments that are too large, or that the real one lacks, and can choose the wrong order.", "r²SCAN's large moments on Mn made several metals' volumes over 5% too large in our tests."], "structure": {"cell": {"a": 5.465, "b": 4.005, "c": 8.144}, "sites": [["Mn", "4c", 0.1465, 0.25, 0.0932], ["Pd", "4c", 0.0956, 0.25, 0.7617], ["Pd", "4c", 0.1428, 0.25, 0.4237]], "relaxed_in": "r²SCAN", "starting_structure": "a calculated one from the Materials Project"}, "values": {"log_moment_slope_with_log_volume": 0.34, "hydrostatic_bulk_modulus_GPa": 153}, "ground_state": {"method": "r²SCAN", "program": "dft", "energy_above_hull_meV_per_atom": 0, "magnetic_order": "antiferromagnetic"}, "notes_on_the_results": {"notes": ["With 2% less and more volume (steps of 0.02 in ln V), and the shape and atoms relaxed, in the same magnetic order, the pressure changes by +3.22 and −2.91 GPa, which is a bulk modulus of 153 GPa. Each 1% of volume changes a by 0.32%, b by 0.38% and c by 0.30%.", "The integral of the spin density's size, which is 1.53 μB per atom, changes by −0.69% when squeezed and by +0.66% when stretched, so d ln m/d ln V is 0.34."]}, "run_times": {"this_property": ["r²SCAN relaxation in a fixed cell, 8 runs (12 atoms, 500 k-points, spin-polarised): from 96 s to 4.5 min (both of those: 2 steps) on 16 vCPUs, summing to 19 min."]}}